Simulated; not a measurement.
{"formula": "V2OF7", "space_group": "Pc", "property": "magnetic ground state among collinear orders", "method": {"name": "r²SCAN+U+rVV10 (U = 1 eV on V)", "program": "dft", "known_error": "On oxides and halides with a U in our tests, it told rightly whether a magnet has a net moment or is an antiferromagnet in 158 of 184, missed measured ordered moments by 0.3 μB on average, and gave an order to 10 of 11 that really have none. Its competing phases and elements may have used any of our builds. Put on one zero, their energies agreed within 0.13 meV per atom in nine of ten, but about one magnetic run in fifty ended in another state."}, "notes": ["The moments are spins alone, and a site's is that within a sphere whose radius is about 0.4 of its atom's shortest bond.", "A label such as V1 counts that element's sites, in the structure's order.", "In our tests on five chlorides and bromides, the gap in r²SCAN with a U was up to 1.5 eV too narrow. We have tested no fluoride, whose gap may be several eV too narrow.", "A U can give moments to a compound with one d electron that really has none, as it does the metal SrVO₃, and VO₂, whose ions really pair."], "caution": "Some of these results are doubtful; see the notes after them.", "values": {"magnetic_order": "ferromagnetic", "kind_of_order_is_decided_in_this_method": false, "net_moment_μB_per_formula_unit": 1.0, "magnetisation_T": 0.1, "site_moments_μB": {"V1": 0.03, "V2": 0.72}, "list_of_orders": [{"order": "parallel spins", "energy_meV_per_magnetic_atom": 0}, {"order": "spins opposed in none of the V2–V2 pairs at 4.67 Å, none at 4.87 Å and all at 5.31 Å", "energy_meV_per_magnetic_atom": 0.1}, {"order": "spins opposed in half of the V2–V2 pairs at 4.67 Å, none at 4.87 Å and none at 5.31 Å", "energy_meV_per_magnetic_atom": 0.1}, {"order": "spins opposed in half of the V2–V2 pairs at 4.67 Å, none at 4.87 Å and all at 5.31 Å", "energy_meV_per_magnetic_atom": 0.1}, {"order": "spins opposed in all of the V2–V2 pairs at 4.67 Å, none at 4.87 Å and all at 5.31 Å", "energy_meV_per_magnetic_atom": 0.2}]}, "structure": {"cell": {"a": 5.314, "b": 4.867, "c": 9.236, "beta": 105.73}, "sites": [["V", "2a", 0, 0.0574, 0], ["V", "2a", 0.3725, 0.5691, 0.2429], ["O", "2a", 0.2529, 0.086, 0.6118], ["F", "2a", -0.2243, -0.0207, 0.0968], ["F", "2a", 0.1577, 0.2484, 0.8625], ["F", "2a", 0.0589, 0.5898, 0.6032], ["F", "2a", 0.3893, 0.286, 0.3561], ["F", "2a", 0.5411, 0.4768, 1.117], ["F", "2a", 0.6638, 0.2646, 0.8633], ["F", "2a", 0.9055, 0.1966, 0.3666]], "relaxed_in": "r²SCAN+U+rVV10 (U = 1 eV on V)", "starting_structure": "a calculated one from the Alexandria database"}, "ground_state": {"method": "r²SCAN+U+rVV10", "program": "dft", "energy_above_hull_meV_per_atom": 26}, "notes_on_the_results": {"notes": ["By their coarse meshes of k-points, the list's energies can be several meV off.", "The lowest orders that were compared lie within 1 meV per magnetic atom of each other, so in this method the crystal would order only below about 10 K, if at all, unless other pairs of spins couple more strongly.", "The crystal's relaxation moved far from the starting structure.", "The crystal's strongest bonds, judged by their lengths, formed chains before its relaxation, and now form a three-dimensional network.", "The magnetic order is undecided, since the lowest states are too close to rank with confidence. One of them has opposed spins and no net moment, and the values are for another.", "This is the lowest state found from 18 collinear starts. The list's distances and energies, per magnetic atom, are from rougher runs with fewer k-points, on the structure relaxed from parallel spins. The gap depends on the order: in r²SCAN+U+rVV10 and on the same k-points, another state, with opposed spins and no net moment, has a gap that is 0.07 eV wider. The list leaves out further states, from +0.2 up. The atoms that count as magnetic here are half of the V.", "The electrons with a U may settle in several states, and this is the lowest that a search found in this cell."]}}